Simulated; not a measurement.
{"guest": "I", "face": "MnP-type RhSi(011)", "about": "I in place of Si, from the face inwards. That bears on whether it gathers at the face of a growing film of RhSi, or is buried in it. The face was cut from the crystal with a = 5.57, b = 3.11, c = 6.39 Å, with Si outermost.", "method": "Plane-wave PAW DFT in VASP 6.6.1, with its usual datasets at 450 eV. rev-vdW-DF2 made the structures, from the proposals of the learned potential PET-MAD. RPBE, BEEF-vdW and r²SCAN+rVV10 are single points on those, with all lengths scaled to each one's own lattice. The face is an ideal one, in a small cell with no other defect, and energies are electronic unless they say otherwise. The slab is Rh32Si32, 9.8 Å thick with its lowest 20 atoms held, in a cell of 0.79 nm² by 23.6 Å. Its k-mesh is 3×3 for structures and 4×4 shifted for energies, which are extrapolated from a Gaussian smearing of 0.2 eV, and have a dipole correction. The slab's runs have no spin, and each state was tested for a magnet from one start in rev-vdW-DF2. Against rev-vdW-DF2's, lengths are +0.8% in RPBE, +0.5% in BEEF-vdW, -0.5% in r²SCAN+rVV10. The guest is counted from HI less ½ H2, in the gas, and the atom that it replaces from solid Si, which needn't be in equilibrium with this compound.", "search": "One Si atom was replaced in each of 4 of its planes. At each site, PET-MAD relaxed 32 starts up to 1.5 Å off the site, and DFT the lowest one or two that stayed within 2.4 Å of it and left the other atoms on theirs. Any structure in which whole planes of the film had slid was set aside, even if lower, since these values are for the unfaulted film. The guest may be lower between the atoms, on top of the face, or where a neighbour has filled the site, none of which is sought here, and nor is any barrier.", "known_errors": ["Our check against measurements, mostly quoted ones, had only lone atoms in pure metals, with no halogen and only two on a lattice site. It added the interstitials' zero-point energies. For the deepest H's energy against the enthalpy of solution in the bulk, in 14 cases (H), rev-vdW-DF2 was off by a mean 0.11 eV (24% of their mean size), and by 21% in the changes between them, which met our mark. The first figure is 42% in RPBE, 52% in BEEF-vdW and 23% in r²SCAN+rVV10. For the face's state against the deepest, beside the enthalpy of segregation, in 15 cases (C, S, Si and H), rev-vdW-DF2 was off by a mean 0.29 eV (23% of their mean size), and by 56% in the changes between them, which missed our mark. The first figure is 25% in RPBE, 25% in BEEF-vdW and 30% in r²SCAN+rVV10. Those on a lattice site were off by 0.70 eV (50%) and 0.75 eV (79%), against measurements that we had marked beforehand as weak.", "In random samples, the differences between a case's states and tops moved by a mean 0.01 eV (1% of their mean size) and at most 0.10 eV, in 174 cases, with two more k-points each way in rev-vdW-DF2. Lone atoms' formation energies then moved by a mean 0.01 eV (1% of their mean size) and at most 0.14 eV, in 171 cases. The Bader charges' grid wasn't tested.", "Our DFT code, a second code with its own datasets, differed on the energies between states and tops by a mean 0.02 eV (1% of their mean size) and at most 0.14 eV, in 122 cases, and in r²SCAN+rVV10 by a mean 0.02 eV (1% of their mean size) and at most 0.15 eV, in 122 cases. It didn't repeat the formation energies.", "On lattice sites, a larger slab moved those differences in rev-vdW-DF2 by a mean 0.11 eV (13% of their mean size) and at most 0.53 eV, in 18 cases, and the formation energies by a mean 0.09 eV (5% of their mean size) and at most 0.59 eV, in 20 cases.", "Between the atoms, a larger slab moved those differences in rev-vdW-DF2 by a mean 0.08 eV (4% of their mean size) and at most 0.37 eV, in 9 cases, and the formation energies by a mean 0.05 eV (4% of their mean size) and at most 0.20 eV, in 9 cases.", "With three times the starts, on the same potential, 1 of 119 states and 1 of 15 tops were new or over 0.05 eV lower."], "sites": [{"site_under_the_outermost_atoms_Å": 0.0, "the_guest_lies": "beside or over the vacancy, rather than in it", "formation_energy_eV": {"rev-vdW-DF2": -0.44, "RPBE": 0.22, "BEEF-vdW": -0.26, "r²SCAN+rVV10": -0.38, "range": "0.66 eV, 203% of their mean size", "signs": "differ"}, "energy_over_that_at_4.2_Å_eV": {"rev-vdW-DF2": -3.22, "RPBE": -3.28, "BEEF-vdW": -3.4, "r²SCAN+rVV10": -3.53, "range": "0.31 eV, 9% of their mean size", "signs": "agree"}, "in_rev-vdW-DF2": {"move_off_the_site_Å": 0.85, "height_over_the_clean_face's_outermost_atoms_Å": 0.85, "nearest_neighbours_Å": {"Rh": [2.74, 2.74, 2.79, 2.83], "Si": [3.08]}, "bader_charge_e": -0.03, "largest_move_of_a_film_atom_Å": 0.08, "it_and_its_neighbours_Å": "I 0.00 0.00 0.85; Rh -2.31 0.48 -0.55; Rh 2.30 0.49 -0.56; Rh 1.02 -2.00 -0.82; Rh -0.18 2.32 -0.76; Si -1.32 -1.61 -1.43"}}, {"site_under_the_outermost_atoms_Å": 1.4, "the_guest_lies": "in the site", "formation_energy_eV": {"rev-vdW-DF2": 2.64, "RPBE": 3.39, "BEEF-vdW": 2.96, "r²SCAN+rVV10": 3.01, "range": "0.75 eV, 25% of their mean size", "signs": "agree"}, "energy_over_that_at_4.2_Å_eV": {"rev-vdW-DF2": -0.13, "RPBE": -0.11, "BEEF-vdW": -0.18, "r²SCAN+rVV10": -0.13, "range": "0.07 eV, 51% of their mean size", "signs": "agree"}, "in_rev-vdW-DF2": {"move_off_the_site_Å": 0.27, "height_over_the_clean_face's_outermost_atoms_Å": -1.29, "nearest_neighbours_Å": {"Rh": [2.55, 2.56, 2.57, 2.57, 2.63, 2.71], "Si": [2.85, 3.02]}, "bader_charge_e": 0.18, "largest_move_of_a_film_atom_Å": 0.5, "it_and_its_neighbours_Å": "I 0.00 0.00 -1.29; Rh -2.40 -0.48 -0.56; Rh 2.37 -0.38 -0.41; Rh 0.13 -2.34 -0.25; Rh -1.05 2.18 -0.42; Rh 0.96 0.63 -3.65; Rh -1.21 -1.25 -3.36; Si 1.32 1.84 0.45; Si 0.02 2.76 -2.51"}}, {"site_under_the_outermost_atoms_Å": 2.6, "the_guest_lies": "in the site", "formation_energy_eV": {"rev-vdW-DF2": 3.27, "RPBE": 3.98, "BEEF-vdW": 3.57, "r²SCAN+rVV10": 3.7, "range": "0.71 eV, 20% of their mean size", "signs": "agree"}, "energy_over_that_at_4.2_Å_eV": {"rev-vdW-DF2": 0.49, "RPBE": 0.49, "BEEF-vdW": 0.44, "r²SCAN+rVV10": 0.55, "range": "0.11 eV, 22% of their mean size", "signs": "agree"}, "in_rev-vdW-DF2": {"move_off_the_site_Å": 0.22, "height_over_the_clean_face's_outermost_atoms_Å": -2.34, "nearest_neighbours_Å": {"Rh": [2.57, 2.58, 2.6, 2.6, 2.63, 2.64], "Si": [2.94, 3.02]}, "bader_charge_e": 0.31, "largest_move_of_a_film_atom_Å": 0.54, "it_and_its_neighbours_Å": "I 0.00 0.00 -2.34; Rh 0.43 1.09 -0.06; Rh 0.19 -2.40 -3.27; Rh -0.99 2.18 -3.34; Rh -0.86 -1.43 -0.34; Rh -2.29 -0.39 -3.57; Rh 2.36 -0.49 -3.43; Si 1.41 1.69 -4.28; Si 2.70 0.70 -1.17"}}, {"site_under_the_outermost_atoms_Å": 4.2, "the_guest_lies": "in the site", "formation_energy_eV": {"rev-vdW-DF2": 2.78, "RPBE": 3.49, "BEEF-vdW": 3.13, "r²SCAN+rVV10": 3.14, "range": "0.71 eV, 23% of their mean size", "signs": "agree"}, "in_rev-vdW-DF2": {"move_off_the_site_Å": 0.36, "height_over_the_clean_face's_outermost_atoms_Å": -4.15, "nearest_neighbours_Å": {"Rh": [2.57, 2.59, 2.59, 2.6, 2.64, 2.66], "Si": [2.95, 3.01]}, "bader_charge_e": 0.23, "largest_move_of_a_film_atom_Å": 0.55, "it_and_its_neighbours_Å": "I 0.00 0.00 -4.15; Rh -0.39 -1.07 -6.45; Rh 1.03 -2.17 -3.20; Rh -0.19 2.44 -3.29; Rh -2.35 0.51 -3.15; Rh 2.34 0.42 -3.00; Rh 0.93 1.50 -6.13; Si -1.46 -1.70 -2.23; Si -2.71 -0.67 -5.27"}}], "doubts": ["Some of these results are doubtful; see the notes after them."], "notes_on_the_results": {"doubts": ["The state at 1.4 Å isn't the lowest that was found. A structure with the guest over 2.4 Å from the site lies 1.63 eV lower, in rev-vdW-DF2 on the structures' mesh, and such structures weren't sought for themselves.", "The state at 4.2 Å has a whole plane of the film shifted sideways by 0.4 Å, so its energy may depend on the slab's size."]}, "run_times": ["rev-vdW-DF2 single points on a crystal at several volumes in VASP, 2 runs (2 to 8 atoms): 395 to 872 s each on 16 vCPUs (AMD EPYC).", "RPBE single points on a crystal at several volumes in VASP, 2 runs (2 to 8 atoms): 23 to 295 s each on 16 vCPUs (AMD EPYC).", "BEEF-vdW single points on a crystal at several volumes in VASP, 2 runs (2 to 8 atoms): 395 to 846 s each on 16 vCPUs (AMD EPYC).", "r²SCAN+rVV10 single points on a crystal at several volumes in VASP, 2 runs (2 to 8 atoms): 367 to 819 s each on 16 vCPUs (AMD EPYC).", "a search with the learned potential PET-MAD, 5 runs (64 atoms): 43 to 86 s each on 16 vCPUs (AMD EPYC).", "rev-vdW-DF2 relaxation of a slab in VASP, with the learned potential PET-MAD choosing the steps, 7 runs (64 atoms): 856 to 1,693 s each on 16 vCPUs (AMD EPYC, Intel Xeon).", "rev-vdW-DF2 single point on a slab in VASP, with Bader's charges by critic2, 5 runs (64 atoms): 365 to 951 s each on 16 vCPUs (AMD EPYC).", "RPBE, BEEF-vdW and r²SCAN+rVV10 single points on a slab in VASP, 5 runs (64 atoms): 2,163 to 3,618 s each on 16 vCPUs (AMD EPYC, Intel Xeon).", "rev-vdW-DF2 test for spin in VASP, 5 runs (64 atoms): 1,176 to 6,080 s each on 16 vCPUs (AMD EPYC, Intel Xeon).", "rev-vdW-DF2 relaxation of a molecule, and its single points in four functionals, in VASP, 2 runs (2 atoms): 132 to 291 s each on 16 vCPUs (AMD EPYC, Intel Xeon)."]}